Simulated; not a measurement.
{"property": "binding of a point defect to a dislocation", "host": "GaN", "host_structure": "wurtzite", "dislocation": "threading edge (a-type) dislocation", "burgers_vector": "1/3⟨11-20⟩, 3.18 Å long", "line": "[0001]", "glide_plane": "{1-100}", "form": "5/7 ring (rings as seen along the line)", "defect": "Ti in place of Ga", "series": ["Substitutes for Ga, and its vacancy, at the threading edge (a-type) dislocation (5/7 ring) in GaN, by defect", "Ti in place of Ga at the dislocations of GaN, by dislocation"], "definition": "The defect's energy in the perfect crystal less that at its best place found at the core, each over the same cell without it, so that a positive value means attraction. The defect is defined by the atoms added and removed, and may take any shape. The main value has the Fermi level 51% of the way up each method's own gap, which is about as near to the middle as the clean cores stay neutral in HSE06, and on each side the charge that HSE06 makes stable there, among those found. The cores' own bands keep their filling.", "cell": "A periodic cell of 680 atoms, 10.4 Å long along the line, has two straight dislocations of opposite sign. Each lies 17 Å from the nearest other, and the cell was strained to cancel its mean stress, except along the line. One dislocation takes the defect.", "method": "Plane-wave PAW DFT in our DFT code, at 0 K, with no vibrations or spin–orbit coupling. Every run has a cutoff of 330 eV (the middle of its fade, and below the program's default for many elements) and Gaussian smearing of 0.01 eV. r²SCAN relaxed the structures, at its own lattice. The values in HSE06 and a dielectric-dependent r²SCAN hybrid (18.4% exact exchange, which is 1/ε∞ in r²SCAN) are single points on those. Each supercell's energy follows our DFT code's search for lower electronic states, magnetic ones included. The reference is a perfect supercell of 672 atoms with the same length along the line. Forces are under 0.02 eV/Å, at the k-point (¼, ¼, ¼). Charged cells have Kumagai and Oba's correction, with r²SCAN's static permittivity (a mean of 9.9), and the two cells are aligned by the potential at the atoms farthest from the cores. A charge counts only where our own test finds its carriers bound to the defect, and not spread through the cell or along a core. A carrier that only a hybrid's own relaxation would trap is missed.", "search": "At the core the learned potential PET-MAD made 62 relaxations, from unlike sites and from random leaps. At each charge of the main search another learned potential relaxed 40 starts. DFT relaxed 15 structures: the lowest of those and some sites picked for their strain or bonding, and at other charges its own lowest and some with a bond opened. The perfect crystal was searched likewise, with 3 in DFT.", "known_errors": "This kind of calculation missed its small check against measurements. In Si, r²SCAN binds neutral O 44% and neutral B 90% more strongly than measured, and neutral Au 53% more weakly, though measurements average over sites. A weaker check of sites, mostly against images of nitride alloys, passed with 9 of 10: in eight cases in GaN, AlN and diamond (four from one experiment) r²SCAN puts the solute on the observed side of the core, as its size alone would, and in GaN it picks the dislocation that gathers more Al, but not the one that gathers more Mg. Binding energies in other hosts, and the charge levels, are unchecked. In 15 repeats, a cell with 1.8 times the atoms changed r²SCAN's binding by 0.025 eV (3%) on average, and by up to 0.08 eV (20%) for a charged dopant in GaAs. In 5, a longer line changed it by 0.016 eV (1%) on average. In 29 random cases, two searches from different seeds, one twice as wide and neither with exchanges of atoms, gave main values within 0.05 eV in 25. For a vacancy and an interstitial in SiC they differed by 0.6 and 0.7 eV (19 and 66%). In 6 cases the energy at some charge differed by over 0.1 eV, so the other charges and the levels are less sure. On 67 bindings in 14 semiconductors, r²SCAN in VASP differed by 0.024 eV (2%) on average, and at most by 0.18 eV (43%), for Cu in InP. That leaves out five in which VASP ended in another spin state, and those in which it gave no value. In 58 tests of r²SCAN, PBEsol and RPBE on small cells, these settings gave forces within 0.5% of those at 600 eV with the default cores.", "doubts": ["Some of these results are doubtful; see the notes after them."], "charge": {"at_the_core": 1, "in_the_perfect_crystal": 1}, "binding_energy_eV": {"r²SCAN": 0.39, "HSE06": 0.27, "dielectric-dependent r²SCAN hybrid": 0.43}, "agreement": "All find attraction. They span 0.16 eV, or 44% of their mean size.", "by_charge": {"+1": {"r²SCAN at the core": "4 N at 1.78–2.01 Å, 0.0 μB", "r²SCAN in the perfect crystal": "4 N at 1.93 Å, 0.0 μB", "binding_eV": {"r²SCAN": 0.39, "HSE06": 0.27}}, "0": {"r²SCAN at the core": "4 N at 1.75–2.03 Å, 1.0 μB", "r²SCAN in the perfect crystal": "4 N at 1.98–2.05 Å, 1.0 μB, and metastable, as freeing carriers to a band gains 0.29 eV"}, "−1": {"r²SCAN at the core": "4 N at 1.73–2.04 Å, 0.0 μB", "r²SCAN in the perfect crystal": "leaves electrons in a band"}}, "charge_levels": {"about": "Transitions between the charges that count, in eV above the perfect crystal's valence edge, so with no shallow, hydrogen-like ones. HSE06 has only the charges that r²SCAN makes stable in or near its gap, at the core or in the crystal. The core's are given only within the window in which the clean core stays neutral, as judged by the clean array's bands and by opening a bond to trap two carriers, with like trials of one.", "r²SCAN": {"crystal's_gap": 2.37, "in_the_perfect_crystal": "none found", "window": [1.14, 1.99], "at_the_core": {"0/−1": 1.78}, "binding_eV_with_the_Fermi_level_at_the_window's_ends": [0.45, 1.52]}, "HSE06": {"crystal's_gap": 3.21, "in_the_perfect_crystal": {"+1/0": 2.94}, "window": [1.6, 2.8], "at_the_core": {"+1/0": 1.7, "0/−1": 2.26}, "binding_eV_with_the_Fermi_level_at_the_window's_ends": [0.27, 1.91]}}, "by_place": {"about": "r²SCAN's binding at each unlike place that it relaxed, with the charge 0 there and in the perfect crystal. It leaves out 2 where the defect didn't hold that charge or the other dislocation changed, which may be lower.", "columns": ["x from the core's middle (Å)", "y", "the clean site's volume (% over the crystal's)", "nearest atoms", "binding (eV)"], "rows": [[-2.4, 1.2, 4.9, "4 N at 1.75–2.03 Å", 1.98], [1.5, -1.9, -6.4, "4 N at 1.78–1.92 Å", 1.82], [-1.4, -1.9, -6.1, "4 N at 1.78–1.93 Å", 1.81], [-1.2, -0.1, 12.8, "3 N at 1.78–1.92 Å", 1.22], [-1.7, 3.0, 10.7, "4 N at 2.01–2.14 Å", 0.77], [0.1, 3.7, 14.3, "4 N at 2.05–2.11 Å", 0.72]]}, "structures_in_r²SCAN": {"about": "Of the main states. Atoms are given in Å from the guest, with z along the line, and at the core y normal to {1-100}. The crystal's nearest neighbours are 1.95 Å apart. A Löwdin charge depends on its basis, and suits only a comparison of the two places.", "clean_core": {"period_ang": 5.18, "in_5.18_ang_of_line": {"rings_of_3_4_5_or_7_atoms": {"4": 1, "5": 2, "7": 2}, "atoms_without_their_four_usual_neighbours": {"Ga bonded to 1 Ga and 3 N": 2, "N bonded to 3 Ga and 1 N": 2}}, "shortest_and_longest_bonds_ang": {"Ga–N": [1.87, 2.1], "Ga–Ga": [2.23, 2.23], "N–N": [1.57, 1.57]}, "least_and_greatest_bond_angle_deg": [81, 135]}, "at_the_core": {"ang_from_the_core's_middle": 2.7, "side": "away from the extra half-plane (stretched)", "clean_site's_Voronoi_volume_percent_over_the_crystal's": 4.9, "clean_site's_neighbours": {"N": 4}, "electron's_potential_energy_at_the_clean_site_over_the_far_atoms'_eV": -0.25, "nearest_atoms": "4 N at 1.78–2.01 Å", "ang_off_its_site": 0.3, "host_atoms_that_moved_over_0.3_bonds": 1, "Lowdin_charge_e": 1.28, "moment_added_to_the_cell_muB": 0.0, "charge_correction_eV": 0.06, "atoms": ["Ti 0.00 0.00 0.00", "N 1.04 -1.32 -0.56", "N -0.01 0.00 1.94", "N -1.68 -0.88 -0.64", "N 0.63 1.81 -0.63", "Ga 1.15 -1.36 -2.40", "Ga -1.06 2.80 0.01", "Ga 1.36 -1.21 2.47", "Ga -3.13 0.18 0.02", "Ga -1.63 -0.88 -2.60", "Ga 0.61 1.79 2.59", "Ga -1.63 -0.89 2.62", "Ga 0.63 1.81 -2.59", "N 0.16 -0.01 -3.22", "Ga 1.03 -3.11 0.06", "Ga -1.88 -2.74 0.01", "N -2.80 2.01 -0.62"]}, "in_the_perfect_crystal": {"nearest_atoms": "4 N at 1.93 Å", "ang_off_its_site": 0.01, "host_atoms_that_moved_over_0.3_bonds": 0, "Lowdin_charge_e": 1.34, "moment_added_to_the_cell_muB": 0.0, "charge_correction_eV": 0.06, "atoms": ["Ti 0.00 0.00 0.00", "N -1.58 -0.91 -0.61", "N 0.00 1.83 -0.61", "N 1.58 -0.91 -0.61", "N 0.00 0.00 1.93", "Ga 1.60 -0.93 -2.60", "Ga -1.60 -0.93 -2.60", "Ga 0.00 1.85 -2.60", "N 0.00 0.00 -3.20", "Ga 1.62 -0.93 2.62", "Ga -1.62 -0.93 2.62", "Ga 0.00 1.87 2.62", "Ga 3.22 0.01 0.03", "Ga 1.60 -2.79 0.03", "Ga 1.62 2.78 0.03", "Ga -1.60 -2.79 0.03", "Ga -3.22 0.01 0.03", "Ga -1.62 2.78 0.03"]}}, "notes_on_the_results": {"doubts": ["Atoms over two bonds from the defect moved by up to 0.5 Å, so the core has shifted or been rebuilt, and the value holds for one defect in each 10 Å of line."]}, "run_times": ["r²SCAN relaxation of the host alone in the dipole's cell, with a search for lower electronic states, in our DFT code (680 atoms): 716 s on 32 vCPUs (AMD EPYC).", "a search of a defect's sites and shapes, with the learned potential PET-MAD, 2 runs (672 to 680 atoms): 160 to 239 s each on 16 vCPUs (Intel Xeon).", "r²SCAN relaxation of the defect in the dipole's cell, with a search for lower electronic states, in our DFT code, 11 runs (680 atoms): 943 to 4,175 s each on 32 vCPUs (AMD EPYC, Intel Xeon).", "relaxations with a learned potential, and not DFT, 6 runs (672 to 680 atoms): 6 to 12 s each on one shared H100.", "r²SCAN relaxation of the defect in the dipole's cell, with a search for lower electronic states, in our DFT code, 4 runs (680 atoms): 53 to 95 s each on one H100.", "r²SCAN relaxation of the host after the guest has left, in the dipole's cell, with a search for lower electronic states, in our DFT code, 3 runs (680 atoms): 63 to 70 s each on one H100.", "HSE06 single point of the defect in the dipole's cell, with a search for lower electronic states, in our DFT code, 3 runs (680 atoms): 95 to 145 s each on one H100.", "HSE06 single point of the host alone in the dipole's cell, with a search for lower electronic states, in our DFT code (680 atoms): 82 s on one H200.", "r²SCAN relaxation of carriers that the clean core traps, in the dipole's cell, with a search for lower electronic states, in our DFT code, 8 runs (680 atoms): 849 to 7,930 s each on 32 vCPUs (AMD EPYC, Intel Xeon).", "HSE06 single point of carriers that the clean core traps, in the dipole's cell, with a search for lower electronic states, in our DFT code (680 atoms): 81 s on one H200.", "HSE06 single point of carriers that the clean core traps, in the dipole's cell, with a search for lower electronic states, in our DFT code, which lacked memory, which ended unfinished, 2 runs: 1,115 to 1,373 s each on 60 vCPUs (Intel Xeon).", "HSE06 single point of carriers that the clean core traps, in the dipole's cell, with a search for lower electronic states, in our DFT code (680 atoms): 106 s on one H100.", "HSE06 single point of carriers that the clean core traps, in the dipole's cell, with a search for lower electronic states, in our DFT code (680 atoms): 3,462 s on 32 vCPUs (Intel Xeon).", "dielectric-dependent r²SCAN hybrid single point of the defect in the dipole's cell, with a search for lower electronic states, in our DFT code (680 atoms): 118 s on one H100.", "dielectric-dependent r²SCAN hybrid single point of the host alone in the dipole's cell, with a search for lower electronic states, in our DFT code (680 atoms): 101 s on one H200.", "r²SCAN relaxation of the host alone in the perfect supercell, with a search for lower electronic states, in our DFT code (672 atoms): 531 s on 32 vCPUs (AMD EPYC).", "r²SCAN relaxation of the defect in the perfect supercell, with a search for lower electronic states, in our DFT code, 3 runs (672 atoms): 808 to 5,393 s each on 32 vCPUs (AMD EPYC, Intel Xeon).", "HSE06 single point of the defect in the perfect supercell, with a search for lower electronic states, in our DFT code, 2 runs (672 atoms): 92 to 226 s each on one H100.", "HSE06 single point of the host alone in the perfect supercell, with a search for lower electronic states, in our DFT code (672 atoms): 81 s on one H100.", "dielectric-dependent r²SCAN hybrid single point of the defect in the perfect supercell, with a search for lower electronic states, in our DFT code (672 atoms): 109 s on one H100.", "dielectric-dependent r²SCAN hybrid single point of the host alone in the perfect supercell, with a search for lower electronic states, in our DFT code (672 atoms): 99 s on one H200."]}